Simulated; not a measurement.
{"subject": "Segregation of F as an interstitial to the Σ3 (112)[1-10] symmetric tilt boundary of Al3Sc (L12)", "series": ["Guests as interstitials at the Σ3 (112)[1-10] symmetric tilt boundary of Al3Sc (L12), in which the guest changes", "F as an interstitial at the grain boundaries of Al3Sc (L12), in which the boundary changes"], "method": "Plane-wave PAW r²SCAN, at a cutoff of 570 eV, with no spin–orbit coupling, zero-point energy or entropy. The periodic cell has 240 sites and one guest for every 1.64 nm² of the boundary, 13.6 Å from its images. Its size is fixed, and its second boundary, whose atoms are held, is 12.8 Å away. The learned potential PET-MAD proposed forms at the boundary from 66 starts. r²SCAN relaxed 9 of those forms, mostly the likeliest to be lowest. The perfect crystal, in a cell of 108 sites, was searched likewise. Throughout, the perfect crystal included, the guest is an added atom. It may prefer another sort of site, which isn't compared here. A guest beside a vacancy wasn't tried, and a large one may lie lower there. Relaxations ran to 0.015 eV/Å, looser than the program's default, on 2 k-points with a Gaussian smearing of 0.25 eV. Each energy is a single point on 15 k-points, at a smearing of 0.15 eV, with a search for lower electronic states, extrapolated to no smearing. In those the program solves a few k-points and interpolates to the rest, which isn't its default, and the search's trials take a coarser mesh. The other cells' meshes are about as dense. The other methods are such single points on r²SCAN's lowest structures, scaled to their own volume of Al3Sc: PBEsol (510 eV, lengths × 0.9961) and RPBE (510 eV, lengths × 1.0128). Neighbours are an element's atoms up to 1.25 times as far as its nearest. A Bader charge is left out where the program warned that the basins are ill-defined. A segregation energy is a form's energy less that of the guest's lowest form in the perfect crystal, so a negative one means that the boundary binds it. Whether the guest would dissolve or precipitate isn't tested.", "known_errors": "In our tests on 6 cases in conducting compounds, twice the area moved the lowest segregation energy by 0.03 eV on average (3% of the mean size, and at most 0.05 eV), and the change in the work of separation by 0.02 eV on average (2% of the mean size, and at most 0.03 eV). Harder searches on other potentials found a form over 0.05 eV lower, in the bulk or at the boundary, in 1 of 20 random cases, and on the faces in 1 of 20. The wider cells were of NiAl, RuAl and TiN, the searches were in those, ZrN and TaN, and neither had a silicide or an antisite. An added guest in a conducting compound has many forms. ", "lab_check": "Too few measurements could be compared to pass or fail our segregation energies in conducting compounds. Against the only one, a loosely measured free energy in NiAl, r²SCAN bound the guest too strongly, by 438% of the measured size.", "clean_boundary": {"method": "r²SCAN", "crystal": "L12", "sigma": 3, "disorientation_deg": 60.0, "energy_J_m2": 0.94, "excess_volume_A": 0.29, "roomiest_hole_radius_A": 2.17, "roomiest_hole_radius_in_the_bulk_A": 2.04, "repeat_in_coincidence_cells": 2, "found_by": "A search of 9,263 trials on interatomic potentials, ranked by the learned PET-MAD, varied the grains' slide, the boundary's number of atoms and its repeat, at the crystal's composition. r²SCAN relaxed the lowest candidates, and this is the lowest of those that ended soundly, or the simplest that ties with it. Another form lies within 3% of its energy."}, "in_the_perfect_crystal": [{"form": "interstitial", "r²SCAN": {"nearest_site_of_the_clean_cell_A": 1.69, "guest_to_neighbours_A": {"Al": [1.94, 1.94, 1.94], "Sc": [2.19]}, "guest_Voronoi_volume_A3": 11.8, "largest_move_of_the_host_A": 0.26, "guest_Bader_charge_e": -1.12}}, {"form": "interstitial", "r²SCAN": {"nearest_site_of_the_clean_cell_A": 1.48, "guest_to_neighbours_A": {"Al": [1.82, 1.82], "Sc": [2.37, 2.37]}, "guest_Voronoi_volume_A3": 11.6, "largest_move_of_the_host_A": 0.35, "guest_Bader_charge_e": -1.1, "above_the_lowest_eV": 0.1}}], "at_the_boundary": [{"form": "interstitial, 0.9 Å from the plane", "such_places_per_nm2": 2.44, "r²SCAN": {"nearest_site_of_the_clean_cell_A": 1.58, "guest_to_neighbours_A": {"Al": [1.91, 1.91], "Sc": [2.19]}, "guest_Voronoi_volume_A3": 14.1, "largest_move_of_the_host_A": 0.34, "guest_Bader_charge_e": -1.05, "segregation_energy_eV": -1.14}}, {"form": "interstitial, 1.2 Å from the plane", "such_places_per_nm2": 1.22, "r²SCAN": {"nearest_site_of_the_clean_cell_A": 1.46, "guest_to_neighbours_A": {"Al": [1.84, 1.84], "Sc": [2.24]}, "guest_Voronoi_volume_A3": 12.9, "largest_move_of_the_host_A": 0.38, "guest_Bader_charge_e": -1.06, "segregation_energy_eV": -1.1}}, {"form": "interstitial, 1.0 Å from the plane", "such_places_per_nm2": 1.22, "r²SCAN": {"nearest_site_of_the_clean_cell_A": 1.57, "guest_to_neighbours_A": {"Al": [1.91, 1.91], "Sc": [2.34, 2.36]}, "guest_Voronoi_volume_A3": 12.5, "largest_move_of_the_host_A": 0.36, "guest_Bader_charge_e": -1.05, "segregation_energy_eV": -1.07}}, {"form": "interstitial, 0.2 Å from the plane", "such_places_per_nm2": 2.44, "r²SCAN": {"nearest_site_of_the_clean_cell_A": 1.56, "guest_to_neighbours_A": {"Al": [1.82], "Sc": [2.14]}, "guest_Voronoi_volume_A3": 13.8, "largest_move_of_the_host_A": 0.33, "guest_Bader_charge_e": -1.03, "segregation_energy_eV": -1.06}}, {"form": "interstitial, 1.1 Å from the plane", "such_places_per_nm2": 2.44, "r²SCAN": {"nearest_site_of_the_clean_cell_A": 1.4, "guest_to_neighbours_A": {"Al": [1.81], "Sc": [2.17, 2.35]}, "guest_Voronoi_volume_A3": 14.1, "largest_move_of_the_host_A": 0.43, "segregation_energy_eV": -1.04}}, {"form": "interstitial, 1.9 Å from the plane", "such_places_per_nm2": 2.44, "r²SCAN": {"nearest_site_of_the_clean_cell_A": 1.62, "guest_to_neighbours_A": {"Al": [1.88], "Sc": [2.13, 2.3, 2.54]}, "guest_Voronoi_volume_A3": 12.9, "largest_move_of_the_host_A": 0.27, "segregation_energy_eV": -1.0}}], "lowest_form": {"segregation_energy_eV": {"r²SCAN": -1.14, "PBEsol": -1.03, "RPBE": -1.01}, "agreement": "The methods agree on the sign. In r²SCAN, PBEsol and RPBE the boundary binds the guest. They span 0.13 eV, or 11% of the largest."}, "cohesion": {"method": "The cell is parted at the weakest cut that was found for the clean boundary (others may be as weak) by 13 Å of vacuum, with a dipole correction, and relaxed. The change in the work of separation is the guest's energy on the faces less that in its lowest form at the boundary (Rice and Wang's measure), so a positive one strengthens it and a negative one embrittles it. This is ideal brittle parting, with no plasticity, and it matters only as far as the guest gathers there. r²SCAN relaxed 3 of the potential's forms on the faces.", "lab_check": "Too few measurements could be compared to pass or fail our changes to cohesion in conducting compounds. r²SCAN had the right sign for 0 of 2 guests that mechanical tests find to strengthen NiAl's boundaries, or for 2 of 2 with the guest left where the cut finds it. No other compound was checked.", "doubts": ["Some of these results are doubtful; see the notes after them."], "with_the_guest_in_its_lowest_form_on_or_just_under_either_face": {"form": "added, 0.2 Å beyond the outermost plane of a face that ends in Al", "r²SCAN": {"guest_to_neighbours_A": {"Sc": [2.01, 2.07]}, "largest_move_of_the_host_A": 0.52, "change_in_work_function_eV": 0.02, "segregation_energy_eV": -3.22}, "change_in_work_of_separation_eV_per_guest": {"r²SCAN": -2.08, "PBEsol": -2.06, "RPBE": -2.14}, "at_this_coverage": {"r²SCAN": {"J_m2": -0.2, "percent_of_the_clean_work": -8.5}}, "agreement": "The methods agree on the sign. In r²SCAN, PBEsol and RPBE it lowers the work of separation of the boundary. They span 0.08 eV, or 4% of the largest."}, "with_the_guest_left_where_that_cut_finds_it": "the same form", "notes_on_the_results": {"doubts": ["In r²SCAN, on the faces, the cell without the guest is magnetic, which may be an artefact."]}}, "structure": {"about": "The lowest form at the boundary, relaxed in r²SCAN, in Å, from the guest outwards. The boundary is normal to z.", "cell": [[11.559, 7.078, 0.0], [-11.559, 7.078, 0.0], [0.0, 0.0, 25.61]], "atoms": "F 0.00 0.00 0.00; Al -0.36 1.87 -0.01; Al -0.39 -0.65 -1.75; Sc 1.04 -0.43 1.87; Al -1.84 -0.32 2.06; Al 2.56 1.82 -0.03; Al 2.62 -0.59 -1.65; Al -0.35 -2.90 1.30; Al 1.13 1.70 -2.55; Sc 1.16 -2.99 -1.07; Al -0.38 1.96 2.76; Al -3.17 -0.59 -1.49; Al -1.73 -2.98 -1.00; Al -3.16 1.69 0.01; Sc -1.77 1.72 -2.61; Al 2.53 -2.88 1.32; Sc 4.00 -0.43 0.99; Al 2.61 1.86 2.71; Sc 1.14 4.08 -1.06; Al -3.14 -2.77 1.26; Sc 1.14 -0.64 -4.19; Al -0.32 -0.40 4.44; Al -0.38 4.32 1.25; Al -1.77 4.11 -1.04; Al -0.30 -3.04 -3.46; Al -1.76 -0.64 -4.23; Al -3.20 1.96 2.79; Al 1.12 -2.78 3.68; Sc -1.77 -2.75 3.71; Sc -4.60 -0.39 1.79; Al 4.03 -2.92 -0.96; Al 2.60 -0.40 4.34; Sc 4.05 1.73 -2.53; Al 2.54 4.21 1.31; Al 2.61 -3.01 -3.44; Al -0.30 4.05 -3.45; Al -0.30 1.71 -5.07; Al -0.32 -5.38 0.01; Al -3.15 4.26 1.26; Al -3.25 -0.39 4.44; Al -4.64 1.70 -2.53; Al -3.19 -3.02 -3.44; Sc -4.64 -2.98 -1.05; Sc 1.13 1.93 5.26; Al 1.11 4.32 3.65; Al 5.53 -0.56 -1.55; Al 4.04 -0.64 -4.18; Al 2.46 -5.31 0.01; Al 5.59 1.77 0.00; Al -0.36 -5.15 2.78; Al -1.78 1.93 5.26; Al 4.03 4.17 -0.96; Al 2.59 4.07 -3.43; Al 2.59 1.72 -5.06; Sc -1.77 4.34 3.68; Al 1.13 -5.38 -2.53; Sc 4.01 -2.79 3.68; Sc -1.75 -5.37 -2.57; Al -3.21 4.05 -3.45; Al -5.96 1.77 0.01; Al -3.22 1.71 -5.07; Al -6.04 -0.56 -1.54; Sc -4.65 -0.64 -4.16; Sc -4.64 4.09 -1.06; Al 5.39 1.86 2.72; Al 5.51 -2.88 1.32; Al 2.62 -5.20 2.74; Al -4.65 -2.76 3.65; Al -3.17 -5.12 2.76; Al -0.33 6.49 -1.44; Al -0.31 -0.64 -6.70; Al 1.14 -3.00 -5.93; Al -0.32 -2.79 6.15; Al -6.05 -2.88 1.32; Sc -1.76 -3.02 -5.93; Al 4.01 1.92 5.26; Sc 4.01 4.28 3.68; Al 5.44 -0.40 4.32; Al -6.16 1.88 2.74; Al 1.13 -0.43 6.91; Al 5.46 -3.01 -3.43; Sc -1.77 -0.41 6.93; Sc 6.97 -0.39 1.76; Al 2.58 -0.63 -6.70; Al 2.57 -2.80 6.14; Al 1.14 4.08 -5.93; Sc -4.68 1.94 5.28; Al -0.31 -5.38 -5.05; Sc -1.76 4.07 -5.92; Al -3.21 -0.65 -6.70; Sc 1.13 -5.15 5.28; Al -3.22 -2.79 6.14; Al -0.32 4.29 6.13; Al -6.13 -0.40 4.32; Al -1.77 -5.14 5.27; Al 6.94 1.71 -2.53; Al -6.09 -3.00 -3.43; Sc -7.53 -0.42 1.02; Al 5.47 1.72 -5.05; Sc 4.03 -3.00 -5.94; Al 2.58 -5.37 -5.04; Sc 1.14 1.71 -7.56; Al 2.57 4.28 6.13; Al -1.76 1.71 -7.56; Sc 4.01 -0.43 6.89; Al -0.32 6.69 4.39; Al -0.32 1.95 7.77; Sc 6.92 -0.64 -4.15; Al -6.10 1.71 -5.05; Al -4.65 -3.00 -5.93; Sc -7.54 1.72 -2.50; Al -3.22 4.29 6.14; Sc 4.02 4.08 -5.93; Al 6.91 -2.75 3.66; Al -4.67 -0.43 6.91; Al 2.57 1.94 7.77; Al 8.38 -0.58 -1.44; Al 8.38 1.73 0.01; Al -4.66 4.08 -5.93; Al -7.54 -0.64 -4.17; Al -3.22 1.95 7.77; Al 5.45 -2.80 6.13; Al 5.47 -0.63 -6.70; Al 4.02 1.73 -7.56; Sc 6.90 1.93 5.26; Al -0.32 -3.05 -8.45; Sc -4.66 1.71 -7.56; Al -6.10 -0.63 -6.69; Al -6.11 -2.80 6.13; Al -9.02 -0.57 -1.54; Sc 1.12 -2.79 8.68; Al 1.12 -0.68 -9.17; Al -1.77 -2.77 8.67; Al -0.31 6.44 -6.69; Al -0.32 -5.13 7.77; Sc -1.76 -0.69 -9.14; Sc 1.14 -5.37 -7.55; Al -0.32 4.03 -8.44; Al -0.31 -0.39 9.38; Al 2.60 -3.04 -8.51; Al -7.55 1.92 5.26; Al 8.35 -0.38 4.38; Al -1.76 -5.37 -7.56; Al -3.21 -3.05 -8.44; Al 2.57 -5.14 7.78; Al 5.45 1.94 7.77; Sc 1.12 4.29 8.67; Al 2.58 -0.42 9.38; Al 6.89 -0.43 6.89; Al 2.60 4.04 -8.50; Al -1.77 4.31 8.66; Al -3.20 4.03 -8.44; Al 8.35 1.70 -5.05; Al -3.22 -0.40 9.38; Al 4.01 -2.79 8.66; Al 9.80 -0.29 1.77; Al -8.97 -0.41 4.32; Sc 4.02 -0.64 -9.13; Al -6.11 1.94 7.78; Al -0.36 1.69 -10.05; Sc -7.55 -0.44 6.88; Sc -4.66 -2.79 8.67; Al -4.64 -0.68 -9.17; Sc 6.90 1.71 -7.55; Al 4.01 4.28 8.65; Al 1.11 1.95 10.29; Al 5.44 -3.03 -8.50; Al 2.63 1.77 -10.08; Sc -1.76 1.95 10.24; Sc -10.49 -0.39 1.77; Al -3.17 1.69 -10.05; Al 9.80 -0.66 -4.16; Al 8.36 -0.64 -6.68; Al -7.54 1.73 -7.56; Al 5.45 -0.42 9.38; Al -6.12 -3.03 -8.50; Al -6.12 -0.42 9.38; Al -8.98 -0.63 -6.69; Sc 4.01 1.92 10.31; Sc -10.43 -0.64 -4.15; Al -0.36 -5.39 -10.05; Sc 6.90 -2.78 8.67; Al -4.64 1.95 10.29; Al 6.92 -0.68 -9.17; Sc 1.06 -3.05 -11.05; Al -0.32 6.68 9.37; Al 1.11 -5.13 10.29; Al 8.34 1.95 7.77; Al 5.41 1.77 -10.08; Al -0.38 -0.64 -11.55; Sc -1.77 -5.13 10.24; Al -1.76 -3.14 -11.04; Al 2.63 -5.31 -10.08; Al -0.35 -2.84 11.39; Al 2.53 -0.56 -11.49; Sc 1.06 4.03 -11.05; Sc 1.13 -0.45 11.75; Al -1.76 3.94 -11.04; Sc -7.54 -0.64 -9.13; Al 2.52 -2.87 11.28; Al -1.76 -0.42 11.79; Al -6.15 1.77 -10.08; Sc 9.79 -0.42 6.91; Al -3.15 -0.64 -11.55; Al -0.35 4.24 11.39; Al -3.19 -2.84 11.39; Al 2.52 4.21 11.28; Sc -4.59 -3.05 -11.05; Al -10.43 -0.44 6.90; Al 4.02 -0.52 11.84; Al 6.92 1.95 10.29; Al 8.34 -0.39 9.37; Al -3.19 4.24 11.39; Sc -4.59 4.03 -11.05; Sc -4.66 -0.45 11.75; Al 5.50 -0.56 -11.49; Sc 4.02 -3.01 -11.78; Al 5.51 -2.87 11.28; Sc -7.55 1.92 10.31; Al -0.33 1.92 -12.80; Al -8.98 -0.42 9.38; Al -6.06 -0.56 -11.49; Sc 4.02 4.07 -11.78; Al -6.05 -2.87 11.28; Al 2.45 1.87 -12.80; Al 8.39 1.69 -10.05; Al -0.38 6.44 -11.55; Al -3.19 1.92 -12.80; Sc 9.80 -0.69 -9.13; Sc 6.90 -0.45 11.75; Al -0.33 -5.16 -12.80; Al -10.44 -0.68 -9.17; Al 2.45 -5.21 -12.80; Al -7.54 -0.52 11.84; Al 5.58 1.87 -12.80; Al -5.98 1.87 -12.80; Al 8.41 -0.64 -11.55; Al -9.03 -0.56 -11.49; Al 9.79 -0.42 11.79; Al 8.37 1.92 -12.80; Sc -10.43 -0.45 11.75"}, "run_times": ["relaxations with the learned potential PET-MAD, which propose the guest's sites, 3 runs (108 to 240 atoms): 115 to 894 s each on 16 vCPUs (AMD EPYC).", "r²SCAN relaxation, 4 runs (108 to 109 atoms): 80 to 142 s each on 8 vCPUs (AMD EPYC).", "r²SCAN single point, with a search for lower electronic states, in the DFT code, 3 runs (108 to 109 atoms): 279 to 431 s each on 8 vCPUs (AMD EPYC).", "PBEsol stresses of the perfect crystal, for its lattice, in the DFT code (4 atoms): 5 s on 16 vCPUs (AMD EPYC).", "PBEsol single point, with a search for lower electronic states, in the DFT code, 2 runs (108 to 109 atoms): 109 to 113 s each on 8 vCPUs (AMD EPYC).", "RPBE stresses of the perfect crystal, for its lattice, in the DFT code (4 atoms): 5 s on 16 vCPUs (AMD EPYC).", "RPBE single point, with a search for lower electronic states, in the DFT code, 2 runs (108 to 109 atoms): 134 to 137 s each on 8 vCPUs (AMD EPYC).", "r²SCAN relaxation, 6 runs (240 to 241 atoms): 10 to 49 s each on one H200.", "r²SCAN relaxation, 11 runs (240 to 241 atoms): 117 to 311 s each on 16 vCPUs (AMD EPYC, Intel Xeon).", "r²SCAN single point, with a search for lower electronic states, in the DFT code, 10 runs (240 to 241 atoms): 62 to 190 s each on one H200.", "PBEsol single point, with a search for lower electronic states, in the DFT code, 4 runs (240 to 241 atoms): 29 to 62 s each on one H200.", "RPBE single point, with a search for lower electronic states, in the DFT code, 4 runs (240 to 241 atoms): 32 to 61 s each on one H200.", "r²SCAN relaxation, in which at least one calculation stopped for want of memory: 4,934 s on 16 vCPUs (AMD EPYC)."]}